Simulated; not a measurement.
{"formula": "BaWO4", "space_group": "I4_1/a", "property": "lattice thermal conductivity", "of": {"temperature_K": 600}, "method": {"name": "the phonons' Boltzmann equation with three-phonon, four-phonon and isotope scattering, and wave-like tunnelling between branches, on forces from r²SCAN", "program": "The DFT code, phono3py 4.13 and FourPhonon 1.3, with our own scripts for the force constants", "known_error": "In our test of r²SCAN near 300 K on 7 crystals with such strongly damped phonons, it was typically a factor of 1.4 from the measured value, and mostly too low."}, "notes": ["The crystal is taken as perfectly ordered, and any mixing of its elements on one kind of site, as in a solid solution, would usually lower the conductivity, and greatly if their masses differ widely.", "The conductivity is a mean over directions, for the perfect lattice as it is at 0 K, whether or not that survives to this temperature.", "The force constants were fitted to the forces in 118 randomly displaced supercells, with Born charges found by perturbation theory with r²SCAN.", "The strongest bonds set the cubic forces' share, which says little of a loosely held atom.", "The carriers' medians are weighted by the heat that each mode carries, and that of the free path needn't be the product of the other two. These medians follow whichever modes still carry the heat, so more scattering can raise them.", "Branches are counted from the lowest at each wavevector.", "The phonons' mesh has 810 wavevectors, and a listed mode's share of the heat is that of all its equivalent wavevectors together. The modes nearest Γ also stand for the longer waves that the mesh misses, so their shares, and those of the lowest frequencies, depend on the mesh. The four-phonon rates are sampled at random, so the lifetime and share of a mode that is scattered mostly that way can be far off.", "Tunnelling between branches is in the conductivity, and is left out of the shares of the heat and of the medians.", "The grains' walls are taken to scatter every phonon. The values by axis within one grain have the bulk crystal's tunnelling.", "Wavevectors q are in the reciprocal axes of the conventional cell.", "The values leave out spin–orbit coupling.", "The remaining notes are on the crystal's structure and ground state.", "In a wide-gap oxide of Ti, V, Nb, Ta, Mo or W, the gap in r²SCAN is typically 0 to 15% below the measured edge of absorption, by our tests."], "caution": "Some of these results are doubtful; see the notes after them.", "values": {"conductivity_W_per_m_K": 1.4, "conductivity_by_axis_W_per_m_K": {"a": 1.4, "b": 1.4, "c": 1.3}, "isotopically_pure_conductivity_W_per_m_K": 1.4, "conductivity_in_100_nm_grains_W_per_m_K": 1.2, "conductivity_by_axis_within_one_100_nm_grain_W_per_m_K": {"a": 1.3, "b": 1.3, "c": 1.1}, "frequency_below_which_heat_is_carried_in_100_nm_grains_cm-1": {"50%": 47, "90%": 276}, "percent_of_heat_by_the_lowest_three_branches_in_100_nm_grains": 69, "lattice_thermal_diffusivity_mm2_per_s": 0.61, "isochoric_heat_capacity_MJ_per_m3_K": 2.26, "heat_carriers": {"median_free_path_nm": 9.6, "median_speed_km_per_s": 1.9, "median_lifetime_ps": 4.1, "percent_of_heat_capacity_that_carries_half_the_heat": 1.1}, "frequency_below_which_heat_is_carried_cm-1": {"50%": 42, "90%": 173}, "percent_of_heat_by_frequency_cm-1": {"0 to 50": 60, "50 to 100": 25, "100 to 150": 4, "150 to 200": 2, "200 to 250": 0, "250 to 300": 1, "300 to 350": 2, "350 to 400": 2, "over 400": 3}, "percent_of_heat_by_branch": {"1": 27, "2": 23, "3": 24, "4": 5, "5": 2, "6": 2, "7 to 36": 18}, "modes_that_carry_the_most_heat": [{"branch": 3, "at": "q = (1/9, 0, 0)", "equivalent_wavevectors": 4, "frequency_cm-1": 26, "speed_km_per_s": 4.0, "lifetime_ps": 16, "percent_of_heat": 4.9}, {"branch": 3, "at": "q = (1/9, 0, 1/5)", "equivalent_wavevectors": 8, "frequency_cm-1": 32, "speed_km_per_s": 3.8, "lifetime_ps": 8.2, "percent_of_heat": 3.6}, {"branch": 2, "at": "q = (1/9, 0, 0)", "equivalent_wavevectors": 4, "frequency_cm-1": 15, "speed_km_per_s": 3.0, "lifetime_ps": 16, "percent_of_heat": 2.6}, {"branch": 1, "at": "q = (1/9, 1/9, 0)", "equivalent_wavevectors": 4, "frequency_cm-1": 15, "speed_km_per_s": 2.4, "lifetime_ps": 28, "percent_of_heat": 2.5}, {"branch": 3, "at": "q = (0, 0, 1/5)", "equivalent_wavevectors": 2, "frequency_cm-1": 19, "speed_km_per_s": 3.6, "lifetime_ps": 26, "percent_of_heat": 2.3}, {"branch": 1, "at": "q = (1/9, 0, 1/5)", "equivalent_wavevectors": 8, "frequency_cm-1": 15, "speed_km_per_s": 1.8, "lifetime_ps": 20, "percent_of_heat": 2.0}, {"branch": 2, "at": "q = (1/9, 0, 1/5)", "equivalent_wavevectors": 8, "frequency_cm-1": 19, "speed_km_per_s": 2.4, "lifetime_ps": 11, "percent_of_heat": 2.0}, {"branch": 1, "at": "q = (1/9, 0, 0)", "equivalent_wavevectors": 4, "frequency_cm-1": 14, "speed_km_per_s": 2.1, "lifetime_ps": 22, "percent_of_heat": 1.9}], "heat_capacity_weighted_anharmonic_linewidth_percent_of_frequency": 5.4, "that_linewidth_without_four_phonon_scattering_percent": 3.6, "cubic_forces_at_classical_thermal_displacements_percent_of_harmonic": 21, "four_phonon_percent_of_heat_carrying_phonons_scattering": 17, "tunnelling_percent_of_conductivity": 23}, "structure": {"origin_choice": 2, "cell": {"a": 5.643, "c": 12.684}, "sites": [["Ba", "4a", 0, 0.25, 0.125], ["W", "4b", 0, 0.25, 0.625], ["O", "16f", 0.125, 0.0196, 0.7036]], "relaxed_in": "r²SCAN", "starting_structure": "a calculated one from the Materials Project"}, "measured": ["The measured thermal conductivity of the lattice is 2.26 W/(m K), along c, at 323 K, by the laser flash method, on a single crystal (Ge et al., Journal of Applied Physics, 2005).", "The measured thermal conductivity of the lattice is 2.32 W/(m K), in the basal plane, at 323 K, by the laser flash method, on a single crystal (Ge et al., Journal of Applied Physics, 2005).", "Defects scatter too, so a real sample's value tends to lie below a perfect crystal's."], "ground_state": {"method": "r²SCAN", "program": "dft", "energy_above_hull_meV_per_atom": 0, "magnetic_order": "none"}, "notes_on_the_results": {"notes": ["The conductivity would be 29% higher without four-phonon scattering, and unchanged in the relaxation-time approximation.", "Our own correction for the longest sound waves, which phono3py's mesh samples poorly, gives 9% of the conductivity.", "Tunnelling isn't calculated again for the mean values without four-phonon scattering, with one isotope of each element and in grains, but is held at 0.32 W/(m K).", "By the fitted force constants, the lowest optical mode at Γ is 62 cm⁻¹, moving the atoms mostly along c, with 73% of its kinetic energy on W, 15% on O and 12% on Ba; and the lowest mode of the waves that double the cell, at the zone-boundary point q = (0, 0, 1), is 43 cm⁻¹, moving the atoms mostly perpendicular to c, with 48% of its kinetic energy on W, 31% on Ba and 21% on O.", "At 600 K its phonons are strongly damped. Heat then also shifts their frequencies, which is left out, and can change the value by a third or more.", "A separate calculation of its harmonic spectrum, by frozen waves, found no imaginary mode at its own wavevectors."]}, "run_times": {"this_property": ["Drawing of randomly displaced supercells: 2 s on 4 vCPUs (AMD EPYC).", "r²SCAN single point, 56 runs: from 8 s (48 atoms, 2×2×2 k-mesh) to 19 s (60 atoms, 6 k-points) on 16 vCPUs, summing to 10 min.", "r²SCAN single point, 66 runs: from 12 s (36 atoms, 4 k-points) to 32 s (60 atoms, 4 k-points) on 4 vCPUs (AMD EPYC), summing to 24 min.", "r²SCAN DFPT permittivity and Born charges with their ground state (12 atoms, 4×4×4 k-mesh, further k-points of its own for the field's response): 8 s on 16 vCPUs (AMD EPYC).", "phono3py and FourPhonon, phonon Boltzmann transport with three-phonon scattering and randomly sampled four-phonon processes, after a fit of force constants to given forces (12 atoms, 810 three-phonon q-points): 3.8 min on 16 vCPUs (AMD EPYC).", "Together these used 5.3 vCPU-hours."]}}